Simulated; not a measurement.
{"formula": "HoPt2", "space_group": "Fd-3m", "property": "relaxed structure and ground state", "method": {"name": "HSEsol", "program": "our DFT code", "in_general": "The crystal is relaxed with density functional theory in our DFT code, a plane-wave PAW code, using HSEsol, a hybrid of PBEsol with a quarter of exact exchange at short range, with spin. DFT starts from a learned potential's guess (PET-MAD or PET-OMat) where that lies near the starting structure, and from the starting structure too where the guess goes far. A few collinear magnetic orders are tried wherever a moment survives, and the relaxation keeps the starting symmetry unless such an order lowers it. All this is at 0 K, for perfectly ordered crystals, without zero-point energy, spin–orbit coupling, a Hubbard U or long-range dispersion forces. Here r²SCAN relaxes each crystal first and searches its magnetic orders. HSEsol then relaxes it again on a coarser k-mesh, and its energy is corrected to the usual mesh by the change that r²SCAN shows between the two. In HSE06, where we tested it, that leaves an error of about 2 meV per atom in an insulator, and up to 20 in a metal. Where both functionals give a crystal no moments and a gap of over 0.15 eV, and r²SCAN shows that the coarser mesh displaces its structure, that is corrected in the same way.", "caveats": ["Holding 4f in the core can leave false steps in formation energy against La and Lu, which keep it in the valence. We haven't measured them in HSEsol. A frozen 4f shell overstates the lanthanides' contraction. In our r²SCAN tests against measured cells, insulators' volumes were typically 2% too large with Pr or Nd and 1 to 2% too small with Dy to Tm, against 0.5% too large with Y, La or Lu.", "HSEsol keeps HSE06's screening length, which HSE06's authors chose partly by its agreement with 13 solids' measured band gaps.", "Our PAW files hold the 4f electrons of Ho in the core, as those of a trivalent ion, so its 4f moments and levels are left out unless a method treats that shell by name."]}, "notes": ["Ho is calculated as trivalent, with its 4f electrons held in the core, so their moment and levels are left out. Its PAW file is pslibrary's, regenerated by Quantum ESPRESSO 7.5's atomic code with an added f projector that was set by agreement with VASP.", "Holding 4f in the core can leave false steps in formation energy against La and Lu, which keep it in the valence. We haven't measured them in HSEsol. A frozen 4f shell overstates the lanthanides' contraction. In our r²SCAN tests against measured cells, insulators' volumes were typically 2% too large with Pr or Nd and 1 to 2% too small with Dy to Tm, against 0.5% too large with Y, La or Lu.", "HSEsol began from r²SCAN's result, and ran on a coarser k-mesh. Its energy is corrected to the usual mesh by the change that r²SCAN shows between the two, which in a metal leaves it uncertain by 5 to 20 meV per atom."], "values": {"volume_Å3_per_atom": 17.86, "density_g_per_cm3": 17.2, "formation_energy_eV_per_atom": -1.248, "band_gap_eV": 0.0, "magnetic_order_without_4f_moments": "none"}, "structure": {"origin_choice": 2, "cell": {"a": 7.54}, "sites": [["Ho", "8a", 0.125, 0.125, 0.125], ["Pt", "16d", 0.5, 0.5, 0.5]], "relaxed_in": "HSEsol", "starting_structure": "a measured one from the Crystallography Open Database", "before_relaxation": {"space_group": "Fd-3m", "origin_choice": 2, "cell": {"a": 7.586}, "sites": [["Ho", "8a", 0.125, 0.125, 0.125], ["Pt", "16d", 0.5, 0.5, 0.5]]}}, "measured": ["Measured at an unlisted temperature: a = 7.586 Å (Transactions of the Metallurgical Society of AIME 236, 1509, 1966; COD 1537883). The relaxed volume is 1.8% smaller."], "notes_on_the_results": {"notes": ["Relaxed HoPt₂: space group Fd-3m, 6 atoms in the primitive cell, 17.86 Å³ per atom, 17.20 g/cm³", "Neighbours: Ho has 12 Pt at 3.13 Å and 4 Ho at 3.27 Å. Pt has 6 Pt at 2.67 Å and 6 Ho at 3.13 Å [icosahedron].", "Formation energy: −1.248 eV per atom, from hcp Ho (space group P6_3/mmc, with weak ferromagnetic 5d moments in HSEsol) and fcc Pt (space group Fm-3m, ferromagnetic in the lowest state that our search found in HSEsol, unlike the real metal).", "Magnetism: no moments. Ho's 4f moment is left out, since its 4f electrons are held in the core. No lower state with moments came from a search in r²SCAN, or from a start with high spins in HSEsol.", "r²SCAN had relaxed the crystal to 18.39 Å³ per atom.", "Band gap (HSEsol): none, so it is a metal."]}, "run_times": {"this_calculation": ["The learned potential PET-OMat, first guess at the structure, which DFT may not use (6 atoms): 7 s on 4 vCPUs (AMD EPYC).", "Our DFT code, r²SCAN single point, 11 runs (6 atoms): from 3 s (5×5×5 k-mesh) to 9 s (7×7×7 k-mesh, spin-polarised, light settings) on 4 vCPUs (Intel Xeon), summing to 66 s.", "Our DFT code, r²SCAN single point, 3 runs (12 atoms, spin-polarised, light settings): from 6 s to 19 s (both of those: 256 k-points) on 16 vCPUs, summing to 43 s.", "Our DFT code, r²SCAN relaxation (6 atoms, 7×7×7 k-mesh, 4 steps): 8 s on 4 vCPUs (Intel Xeon).", "Our DFT code, HSEsol single point, 3 runs (6 atoms, 5×5×5 k-mesh): from 13 s to 43 s (spin-polarised) on 16 vCPUs, summing to 93 s.", "Our DFT code, HSEsol relaxation (6 atoms, 5×5×5 k-mesh, 5 steps): 91 s on 16 vCPUs (AMD EPYC).", "Together these used 66 vCPU-minutes."]}}